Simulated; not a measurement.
{"formula": "V4C2P", "space_group": "Cmcm", "property": "electric field gradients and quadrupole couplings", "method": {"name": "r²SCAN", "program": "dft", "known_error": "In our tests on 74 crystals, 83 quadrupole couplings of various elements lay typically 10% from the measured ones, and within 25% four times in five, though small ones can be far off."}, "notes": ["The gradients are for atoms at rest. Vzz is the tensor's principal value of largest size. A coupling is the size of eQVzz/h, for the isotope's tabulated quadrupole moment Q (Stone, IAEA, INDC(NDS)-0833, 2021). A site's number counts its element's sites in the structure's order."], "caution": "Some of these results are doubtful; see the notes after them.", "structure": {"cell": {"a": 3.063, "b": 9.691, "c": 10.055}, "sites": [["V", "4a", 0, 0, 0], ["V", "4c", 0, 0.4304, 0.25], ["V", "8f", 0, 0.2643, 0.6109], ["C", "8f", 0, 0.3648, 0.0616], ["P", "4c", 0, 0.1102, 0.25]], "relaxed_in": "r²SCAN", "starting_structure": "a calculated one from the Alexandria database"}, "values": {"sites": {"V1": {"Vzz_1e21_V_per_m2": 6.5, "asymmetry": 0.27, "Vzz_axis": "at 88° to its shortest bond (to C)", "isotope": "51V", "quadrupole_coupling_size_MHz": 8.18, "highest_NQR_line_MHz": 1.74}, "V2": {"Vzz_1e21_V_per_m2": -6.25, "asymmetry": 0.56, "Vzz_axis": "along c", "isotope": "51V", "quadrupole_coupling_size_MHz": 7.86, "highest_NQR_line_MHz": 1.63}, "V3": {"Vzz_1e21_V_per_m2": -4.63, "asymmetry": 0.3, "Vzz_axis": "towards a neighbouring C", "isotope": "51V", "quadrupole_coupling_size_MHz": 5.83, "highest_NQR_line_MHz": 1.24}, "C": {"Vzz_1e21_V_per_m2": -0.83, "asymmetry": 0.47}, "P": {"Vzz_1e21_V_per_m2": -2.25, "asymmetry": 0.82}}}, "ground_state": {"method": "r²SCAN", "program": "dft", "energy_above_hull_meV_per_atom": 37, "magnetic_order": "none"}, "notes_on_the_results": {"notes": ["By Löwdin's projections, V1's d orbitals hold 3.88 electrons, and dxy + dx²−y² − (dxz + dyz)/2 − dz² is −0.10, with z along the axis of Vzz; V2's d orbitals hold 3.99 electrons, and dxy + dx²−y² − (dxz + dyz)/2 − dz² is −0.03, with z along the axis of Vzz; V3's d orbitals hold 3.97 electrons, and dxy + dx²−y² − (dxz + dyz)/2 − dz² is −0.18, with z along the axis of Vzz. These counts move charge from anions to cations, so they compare only between sites with like neighbours, and to about 0.03 electron. A positive imbalance makes Vzz more positive, but uneven p orbitals, which aren't counted, often outweigh it.", "At C and P, a coarser mesh of k-points may change the gradient by up to a quarter, or by 0.04 × 10²¹ V/m² where it is small.", "Where the asymmetry is near 1, Vzz's sign and axis say little."]}, "run_times": {"this_property": ["r²SCAN single point with electric field gradients, 2 runs (14 atoms): 9 s (640 k-points) and 21 s (1,500 k-points) on 16 vCPUs (AMD EPYC).", "r²SCAN single point (14 atoms, 640 k-points): 13 s on 16 vCPUs (AMD EPYC).", "Together these used 11 vCPU-minutes."]}}